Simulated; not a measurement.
{"formula": "La2Cu3Ga2", "space_group": "C2/m", "property": "optical response and colour of a metal", "method": {"name": "r²SCAN", "program": "dft", "known_error": "In our tests on 21 metals, its reflectance near 633 nm missed the measured one by 4 percentage points in the median, but by 19 to 28 in copper, TiN and AuAl₂, and in an earlier test by 38 in VN."}, "notes": ["The spectrum is that of independent particles, without local fields or spin–orbit coupling. The free electrons' damping isn't calculated, but taken as 0.1 eV. The transitions between bands are smeared by 0.1 eV, and their lifetimes, which would smooth peaks and dips, are left out.", "A reflectance is a flat surface's at normal incidence, and the colour is that of its mirror reflection in daylight. They and ε are means over polarisations. The film is free-standing and has that mean ε, and the sunlight is AM1.5G. The sphere is far smaller than the wavelength, and a value for a range is a mean over photon energy.", "r²SCAN puts the filled d bands of Cu too high, so any transitions from them begin too low, in a true metal by some tenths of an eV. r²SCAN misplaces the f levels of La, so the transitions from or to them are unreliable.", "The lowest plasmon is taken as the first energy at which ε₁ rises through zero with an ε₂ under 2, or under 5 if that zero is sharp. The strongest peak of energy loss can lie far higher. Over 8 eV ε₁ often grazes zero, so the plasmon can be many eV wide, and another zero could have counted. Its energy hasn't been tested against measurement."], "caution": "The crystal's structure or ground state is in some doubt; see the notes after the results.", "values": {"unscreened_plasma_energy_of_free_electrons_eV": 3.28, "least_unscreened_plasma_energy_over_polarisations_eV": 2.44, "polarisation_of_plasmon_and_onset": "in the direction in which the crystal conducts best", "lowest_plasmon_eV": 12.52, "interband_onset_eV": null, "reflectance_percent": {"450 nm": 50, "550 nm": 53, "633 nm": 59, "650 nm": 60}, "permittivity_at_633_nm": {"ε1": -6.4, "ε2": 14}, "interband_ε2": {"0.5 eV": 67, "0.75 eV": 49, "1 eV": 47, "1.25 eV": 33, "1.5 eV": 24, "2 eV": 13, "3 eV": 8.6, "5 eV": 7.8}, "plasmonic_quality_−ε1/ε2_at_633_nm": 0.46, "colour_CIELAB": {"L*": 78, "a*": 1, "b*": 4, "C*": 4}, "sunlight_absorbed_by_an_opaque_piece_percent": 40, "daylight_through_a_10_nm_film_percent": 32, "width_of_hyperbolic_range_eV": 0.0, "absorption_of_a_small_sphere_in_water_um2_per_um3": {"400 to 700 nm": 22, "700 to 1350 nm": 4.8}, "mean_interband_ε2_from_800_to_2500_nm": 42}, "structure": {"cell": {"a": 11.026, "b": 4.21, "c": 6.694, "beta": 108.97}, "sites": [["La", "4i", 0.3332, 0, 0.2771], ["Cu", "2a", 0, 0, 0], ["Cu", "4i", 0.0577, 0, 0.3737], ["Ga", "4i", 0.3937, 0, 0.8212]], "relaxed_in": "r²SCAN", "starting_structure": "a calculated one from the Alexandria database"}, "ground_state": {"method": "r²SCAN", "program": "dft", "energy_above_hull_meV_per_atom": 69, "magnetic_order": "none"}, "notes_on_the_results": {"notes": ["The free electrons' plasma energy is 3.28 eV (4.0 along b, 3.2 perpendicular to the ab plane and 2.4 along a). The plasmon is given for light polarised in the direction in which the crystal conducts best. That polarisation's ε₁ first rises through zero at 3.58 eV, but with an ε₂ of 6.2 that is too damped to count as a plasmon. The lowest zero that is sharp, or has little loss, is the plasmon at 12.52 eV.", "Up to 8 eV, the mean ε₂ of the transitions between bands has a local peak of 9.8 at 4.4 eV. For light polarised in the direction in which the crystal conducts best, the ε₂ of the transitions between bands is already over 1 at 0.3 eV, the lowest energy that is looked at, so no onset is given. A clear window, in which it stays under 1 just above the plasmon, is looked for only where the plasmon lies under 5 eV.", "At 633 nm, by axis, ε is −11 + 13i at 51° from a, −6.0 + 15i along b and −2.3 + 13i at 32° from c. Depending on the polarisation, the reflectance runs from 51 to 67%, a contrast of 15 points by the unrounded values.", "The absorption of a small sphere of it in water has no strong, clear peak between 0.5 and 5 eV, but rises to 67 μm² per μm³ by 5 eV. The sphere's plasmon needs ε₁ near −3.5 and a small ε₂.", "From 0.3 eV, the lowest energy that is looked at, to 1.59 eV, ε₁ is negative for one polarisation and positive for another, and that is the widest of several such stretches. But to count as hyperbolic it has to be larger in size than ε₂ in both, and no such range is 0.05 eV wide. Within that stretch it comes nearest at 0.96 eV, where ε is −8.6 + 43i along b and 5.7 + 34i at 5° from a.", "The remaining notes are on the crystal's structure and ground state.", "The crystal's relaxation moved far from the starting structure."]}, "run_times": {"this_property": ["r²SCAN single point with independent-particle optics (7 atoms, 480 k-points, 240-point k-mesh for the optics, 121 bands, k·p interpolation between the k-points): 98 s on 4 vCPUs (AMD EPYC)."]}}